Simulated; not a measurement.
{"formula": "CaIrPtGe2", "space_group": "I-4m2", "property": "electric field gradients and quadrupole couplings", "method": {"name": "r²SCAN", "program": "dft", "known_error": "These runs use's own PAW data, which differ from the ground state's."}, "notes": ["The gradients are for atoms at rest. Vzz is the tensor's principal value of largest size. A coupling is the size of eQVzz/h, for the isotope's tabulated quadrupole moment Q (Stone, IAEA, INDC(NDS)-0833, 2021).", "Spin–orbit coupling is left out, which can move the gradients at and beside Ir and Pt. In our tests it moved some heavy elements' by next to nothing, and Bi's in Bi₂Se₃ by over half.", "We haven't compared a gradient at Pt with measurement, so the known error doesn't cover it."], "caution": "Some of these results are doubtful; see the notes after them.", "structure": {"cell": {"a": 4.116, "c": 10.673}, "sites": [["Ca", "2a", 0, 0, 0], ["Ir", "2c", 0, 0.5, 0.25], ["Pt", "2d", 0, 0.5, 0.75], ["Ge", "4e", 0, 0, 0.3806]], "relaxed_in": "r²SCAN", "starting_structure": "a calculated one from the Alexandria database"}, "values": {"sites": {"Ca": {"Vzz_1e21_V_per_m2": -1.2, "asymmetry": 0.0, "isotope": "43Ca", "quadrupole_coupling_size_MHz": 1.18, "highest_NQR_line_MHz": 0.254}, "Ir": {"Vzz_1e21_V_per_m2": -8.8, "asymmetry": 0.0, "Vzz_axis": "along c", "isotope": "191Ir", "quadrupole_coupling_size_MHz": 174, "highest_NQR_line_MHz": 86.8}, "Pt": {"Vzz_1e21_V_per_m2": -1.75, "asymmetry": 0.0}, "Ge": {"Vzz_1e21_V_per_m2": -3.35, "asymmetry": 0.26, "isotope": "73Ge", "quadrupole_coupling_size_MHz": 15.9, "highest_NQR_line_MHz": 2.63}}}, "ground_state": {"method": "r²SCAN", "program": "dft", "energy_above_hull_meV_per_atom": 65, "magnetic_order": "none"}, "notes_on_the_results": {"notes": ["By Löwdin's projections in the DFT code, Ir's d orbitals hold 8.12 electrons, and dxy + dx²−y² − (dxz + dyz)/2 − dz² is −0.13, with z along the axis of Vzz. These counts move charge from anions to cations, so they compare only between sites with like neighbours, and to about 0.03 electron. A positive imbalance makes Vzz more positive, but uneven p orbitals, which aren't counted, often outweigh it.", "The gradient at Pt is what is left of large parts that cancel.", "The gradient at Ir is less sure than the known error says.", "At Ca, Pt and Ge, a coarser mesh of k-points may change the gradient by up to a quarter, or by 0.04 × 10²¹ V/m² where it is small.", "The remaining notes are on the crystal's structure and ground state.", "The crystal lies 65 meV per atom above another structure of this formula, one built by analogy with a form of CeIrPtGe₂, in space group P4/nmm."]}, "run_times": {"this_property": ["r²SCAN single point with electric field gradients (5 atoms, 4,608 k-points): 1.8 min on 4 vCPUs (Intel Xeon).", "r²SCAN single point with electric field gradients on a coarser k-mesh as a check (5 atoms, 2,048 k-points): 33 s on 4 vCPUs (Intel Xeon).", "r²SCAN single point (5 atoms, 972 k-points): 16 s on 4 vCPUs (Intel Xeon).", "Together these used 10 vCPU-minutes."]}}